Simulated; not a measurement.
{"subject": "Diffusion of one W adatom on Ta(110) with Cu in a quarter of its top layer", "series": ["Adatoms on Ta(110) with Cu in a quarter of its top layer, in which the adatom changes", "W adatoms on Ta(110), with a solute in a quarter of its top layer, in which the solute changes"], "substrate": "The cell has Cu₄Ta₆₀ and one adatom, in 11.41 × 11.41 Å at 109°, and is 22.5 Å high. It was cut from the bcc crystal (a = 3.294 Å in r²SCAN+rVV10), with close-packed rows along x, and its lowest 32 atoms are held. The added element's arrangement is a chosen model, p(2×2), and wasn't compared with others, such as mixed, clustered or misfitted ones. The clean slab was relaxed in each semilocal method, also from one random shake, which found nothing lower by over 0.02 eV. No other reconstruction was tried, whatever the real face does.", "method": {"r²SCAN+rVV10": "Plane-wave PAW in the DFT code, with a cutoff of 450 eV (the middle of a smooth one), 3 × 3 k-points centred on Γ, Gaussian smearing of 0.15 eV extrapolated to zero, and a dipole correction. Spin is collinear, with a free moment. Each site and saddle is converged to 0.03 eV/Å on DFT's own forces, and each saddle's DFT curvature along its path is negative or nearly zero, unless a doubt says otherwise. Forces had an SCF tolerance of 1e-6 eV an atom, which is looser than the default. Each energy had the default, and the program's search for lower electronic states.", "PBEsol": "Converged in the same way at its own lattice constant (-0.4%), with a cutoff of 420 eV. Its points began at r²SCAN+rVV10's, and it had no search of its own for other sites or paths.", "RPBE": "Converged in the same way at its own lattice constant (+1.4%), with a cutoff of 420 eV. Its points began at r²SCAN+rVV10's, and it had no search of its own for other sites or paths.", "search": "The learned potential PET-MAD-S v1.6.0 and then PET-OMAD-S v1.0.0, corrected to this case's 34 r²SCAN+rVV10 points, proposed the structures. From 13 unlike places it found 2 sites and traced 5 paths between sites, and 2 exchanges with one surface atom, of which DFT followed the lowest if it came within about 0.6 eV of the hops. Every energy here is DFT's, but which sites a saddle joins, and the stability of each point in other directions, rest on that corrected potential.", "left_out": "The energies have no zero-point or thermal part, and no spin–orbit coupling. The cell is neutral, and the surface has no defects but those named."}, "known_errors": ["No measurement on a strained, capped, alloyed or partly covered metal was compared. Against 87 measured barriers on flat faces, mostly of metals, r²SCAN+rVV10's median error is 26% (0.08 eV), more often too high than too low, which misses our mark of 20%. Between cases that share an adatom or a substrate and differ by over 0.1 eV, it has the right order in 169 of 186 pairs, with a mean error of 47% of the mean difference. The measurements have errors too, and those of different laboratories sometimes differ severalfold. On the 67 that all three have, the median errors are 25% in r²SCAN+rVV10, 26% in PBEsol and 19% in RPBE.", "Against 26 measured adsorption energies of metal atoms, nearly all on metals, r²SCAN+rVV10's median error is 26% (0.53 eV; always guessing the measured median gives 15%), and it binds too strongly in 21. That misses our mark of 10%.", "A harder search from other starts, begun on another potential, was made for 24 random cases of this sort. It changed none of 31 barriers by over 0.03 eV, and 2 more had a value in only one of the searches. Rearranged structures are only met by chance, and it met one over 0.1 eV below the usual search's lowest in 1 of those cases. In one its lowest site was 1.6 eV (20%) higher.", "In 15 random cases on flat metals, two more layers with a finer k-mesh and more vacuum changed barriers by a mean of 0.01 eV (2% of their mean size) and at most 0.03 eV, and adsorption energies by a mean of 0.04 eV (1% or less of their mean size) and at most 0.14 eV. In 1 case the larger cell gave no barrier. In one more the two cells' lowest sites were unlike structures, 2.8 eV apart.", "In 11 random cases on flat metals, a wider cell changed barriers by a mean of 0.01 eV (3% of their mean size) and at most 0.07 eV, and adsorption energies by a mean of 0.04 eV (1% of their mean size) and at most 0.11 eV. In one more the two cells' lowest sites were unlike structures, 1.1 eV apart."], "meanings": "An adsorption energy is from the clean slab and the free atom, and is negative where the atom binds. A barrier for hopping is the highest saddle on the lowest route that was found from the adatom's lowest site to a copy of it, less that site's energy. A structure counts as rearranged, and not as a site, if an atom of the slab has left its place, or if the adatom lies over 2 Å below where it would touch the slab from above (by covalent radii). In an exchange the adatom takes a surface atom's place, and that atom becomes the adatom. Its barrier also counts from the lowest site.", "energies_eV": {"barrier for hopping, in the easiest direction": {"r²SCAN+rVV10": 1.485, "PBEsol": 1.439, "RPBE": 1.268}, "barrier for exchange with a surface atom": {"r²SCAN+rVV10": 0.412, "PBEsol": 0.439, "RPBE": 0.497}, "adsorption energy": {"r²SCAN+rVV10": -6.26, "PBEsol": -7.029, "RPBE": -5.746}, "energy after an exchange, from the adatom's lowest site": {"r²SCAN+rVV10": -1.974}}, "agreement_between_methods": ["The barrier for hopping spans 0.217 eV among these 3 methods, or 16% of their mean size.", "The adsorption energy spans 1.283 eV among these 3 methods, or 20% of their mean size.", "Of the easiest hop and exchange, exchange is lower in r²SCAN+rVV10, PBEsol and RPBE.", "They agree on the sign of each energy that more than one of them gives."], "rates_per_second": {"about": "At 25, 100, 250 and 400 °C, for crossing one copy of that saddle from the site that its barrier counts from, by transition-state theory with no tunnelling or recrossing. Every method takes r²SCAN+rVV10's prefactors, which treat the adatom alone, on a held slab, as a quantum harmonic oscillator. The prefactors haven't been checked against measurements, and an error of 0.1 eV in a barrier changes a rate 49-fold at 25 °C and 5.6-fold at 400 °C.", "hopping, in the easiest direction": {"prefactor": "3.6e12, 3.5e12, 3.5e12, 3.5e12 (from vibrations of 3.3, 3.3 and 4.5 THz at the site, and 3.0 and 4.6 THz across the saddle)", "r²SCAN+rVV10": "2.8e-13, 3.1e-8, 1.7e-2, 2.7e1", "PBEsol": "1.7e-12, 1.3e-7, 4.8e-2, 5.9e1", "RPBE": "1.3e-9, 2.7e-5, 2.1e0, 1.1e3", "fastest_over_slowest": "4.7e3, 8.5e2, 1.2e2, 42"}, "exchange with a surface atom": {"prefactor": "3.6e12, 3.5e12, 3.5e12, 3.5e12 (assumed to be that for hopping in the easiest direction, so these rates may be tenfold off or more)", "r²SCAN+rVV10": "3.9e5, 9.7e6, 3.8e8, 2.9e9", "PBEsol": "1.4e5, 4.2e6, 2.1e8, 1.8e9", "RPBE": "1.4e4, 6.9e5, 5.8e7, 6.7e8", "fastest_over_slowest": "27, 14, 6.6, 4.3"}}, "routes_in_r²SCAN+rVV10": {"barrier for hopping, in the easiest direction": "Routes of this height span the whole plane. On the corrected potential one of them has 2 moves, of 2.8 and 2.9 Å, and advances by (-5.7, 0.0) Å.", "barrier for exchange with a surface atom": "On the corrected potential the Cu atom that is pushed out ends 3.2 Å from where the adatom was."}, "sites_and_saddles_in_r²SCAN+rVV10": {"lowest site": {"place": "a long bridge (the lattice's own site)", "nearest_neighbours_A": "1 Cu at 2.46, 1 Ta at 2.46, 2 Ta at 2.57", "height_over_the_clean_slab's_outermost_atom_A": 1.33, "most_displaced_atom_of_the_slab": "Ta, by 0.39 Å", "adatom's_Bader_charge_e": -0.53, "adatom's_Hirshfeld_moment_muB": 0.0, "change_in_the_work_function_eV": -0.18, "atoms_around_the_adatom_A": "W 0.00 0.00 0.00; Cu 1.13 1.59 -1.49; Ta -1.17 -1.66 -1.38; Ta 1.79 -1.27 -1.33; Ta -1.80 1.27 -1.33; Ta -0.01 -0.01 -3.43"}, "saddle of the hop": {"energy_over_the_lowest_site_eV": 1.485, "place": "a short bridge", "nearest_neighbours_A": "1 Ta at 2.40, 1 Ta at 2.42", "height_over_the_clean_slab's_outermost_atom_A": 1.78, "most_displaced_atom_of_the_slab": "Cu, by 0.23 Å", "adatom's_Bader_charge_e": -0.5, "adatom's_Hirshfeld_moment_muB": 0.78, "cell's_moment_muB": 0.73, "change_in_the_work_function_eV": -0.2, "adatom's_rough_share_of_the_motion_along_the_path": 0.89, "atoms_around_the_adatom_A": "W 0.00 0.00 0.00; Ta -1.55 -0.03 -1.84; Ta 1.54 -0.15 -1.87; Cu 0.42 2.45 -1.89; Ta -0.41 -2.59 -1.70; Ta -2.41 2.68 -1.82; Cu 2.40 -2.81 -1.97"}, "saddle of the exchange": {"energy_over_the_lowest_site_eV": 0.412, "nearest_neighbours_A": "1 Cu at 2.35, 1 Ta at 2.51, 1 Ta at 2.53, 1 Ta at 2.60, 1 Ta at 2.65", "height_over_the_clean_slab's_outermost_atom_A": 0.48, "most_displaced_atom_of_the_slab": "Cu, by 1.17 Å, with its neighbours 1 W at 2.35, 1 Ta at 2.47, 1 Ta at 2.54, 1 Ta at 2.57, 1 Ta at 2.64 Å", "adatom's_Bader_charge_e": -0.68, "adatom's_Hirshfeld_moment_muB": 0.0, "change_in_the_work_function_eV": 0.14, "adatom's_rough_share_of_the_motion_along_the_path": 0.22, "atoms_around_the_adatom_A": "W 0.00 0.00 0.00; Cu 1.08 2.07 -0.27; Ta -1.50 -1.99 -0.34; Ta 1.51 -1.97 -0.48; Ta -2.42 0.85 -0.47; Ta -0.36 -0.38 -2.60; Ta 2.50 -0.27 -2.62; Ta -1.20 2.37 -2.59; Ta 3.57 1.23 -0.51; Ta 1.67 2.48 -2.71; Ta 0.60 -3.03 -2.75; Ta -0.27 4.12 -0.48"}, "end of the exchange": {"energy_over_the_lowest_site_eV": -1.974, "nearest_neighbours_A": "1 Cu at 2.52, 1 Ta at 2.71, 3 Ta at 2.75, 2 Ta at 2.76, 2 Ta at 3.20, 1 Ta at 3.21", "height_over_the_clean_slab's_outermost_atom_A": -0.06, "most_displaced_atom_of_the_slab": "Cu, by 2.58 Å, with its neighbours 1 W at 2.52, 1 Ta at 2.57, 2 Ta at 2.84 Å", "place": "in the place of the atom that it pushed out", "adatom's_Bader_charge_e": -0.77, "adatom's_Hirshfeld_moment_muB": 0.0, "change_in_the_work_function_eV": -0.03, "atoms_around_the_adatom_A": "W 0.00 0.00 0.00; Cu 0.96 1.35 1.90; Ta -0.91 -1.29 -2.20; Ta -2.75 0.04 0.04; Ta 0.96 -2.57 0.04; Ta 0.99 1.39 -2.16; Ta 2.76 0.11 0.08; Ta -0.82 2.64 0.08; Ta -1.87 1.41 -2.18; Ta 1.95 -1.29 -2.18; Ta -1.85 -2.62 0.06; Ta 2.00 2.83 0.06"}, "other site 1": {"energy_over_the_lowest_site_eV": 0.64, "place": "a long bridge (the lattice's own site)", "nearest_neighbours_A": "2 Ta at 2.46, 1 Ta at 2.70", "height_over_the_clean_slab's_outermost_atom_A": 1.61, "most_displaced_atom_of_the_slab": "Cu, by 0.23 Å", "adatom's_Bader_charge_e": -0.54, "adatom's_Hirshfeld_moment_muB": 0.0, "change_in_the_work_function_eV": -0.21, "atoms_around_the_adatom_A": "W 0.00 0.00 0.00; Ta -1.08 -1.40 -1.71; Ta 0.96 1.48 -1.71; Ta 1.83 -1.29 -1.50; Cu -1.82 1.29 -1.65; Ta -0.05 0.04 -3.92"}}, "clean_surface": {"work_function_eV": {"r²SCAN+rVV10": 4.48, "PBEsol": 4.44, "RPBE": 4.19}, "top_layer's_d_band_centre_from_the_Fermi_level_eV": {"r²SCAN+rVV10": {"Cu": -2.94, "Ta": 1.08}}}, "free_atom": {"moment_muB": {"r²SCAN+rVV10": 6.0, "PBEsol": 6.0, "RPBE": 6.0}, "note": "Each is that method's lowest state, while the real atom has 4 unpaired electrons (by ASE's table)."}, "run_times": ["r²SCAN+rVV10 relaxation of a bulk metal in the DFT code (1 atoms): 12 s on 8 vCPUs (AMD EPYC).", "r²SCAN+rVV10 relaxation of a clean slab (64 atoms): 868 s on 16 vCPUs (AMD EPYC).", "search for sites and paths on the learned potential PET-MAD-S v1.6.0 (65 atoms): 208 s on 8 vCPUs (Intel Xeon).", "r²SCAN+rVV10 single points that steer the search in the DFT code, 8 runs (65 atoms): 308 to 1,126 s each on 16 vCPUs (AMD EPYC, AMD EPYC 9755, Intel Xeon, Intel Xeon 6975P-C).", "search for sites and paths on the learned potential PET-OMAD-S v1.0.0, corrected to the DFT points so far, 3 runs (65 atoms): 218 to 261 s each on 8 vCPUs (AMD EPYC, Intel Xeon).", "r²SCAN+rVV10 points that settle a minimum, and its search for lower states, in the DFT code, 3 runs (65 atoms): 1,795 to 1,996 s each on 16 vCPUs (AMD EPYC, Intel Xeon).", "r²SCAN+rVV10 points that settle a saddle, and its search for lower states, in the DFT code, 2 runs (65 atoms): 2,129 to 2,424 s each on 16 vCPUs (AMD EPYC, Intel Xeon).", "r²SCAN+rVV10 single point of a clean slab, with the search for lower states, in the DFT code (64 atoms): 2,420 s on 16 vCPUs (Intel Xeon).", "r²SCAN+rVV10 states of a free atom in the DFT code (1 atoms): 31 s on 8 vCPUs (AMD EPYC).", "r²SCAN+rVV10 single points for the adatom's vibrations in the DFT code, 2 runs (65 atoms): 747 to 1,873 s each on 16 vCPUs (Intel Xeon, Intel Xeon 6975P-C).", "PBEsol relaxation of a bulk metal in the DFT code (1 atoms): 8 s on 8 vCPUs (AMD EPYC).", "PBEsol relaxation of a clean slab, 2 runs (64 atoms): 83 to 957 s each on 16 vCPUs (Intel Xeon).", "PBEsol single point of a clean slab, with the search for lower states, in the DFT code (64 atoms): 557 s on 16 vCPUs (Intel Xeon).", "PBEsol states of a free atom in the DFT code (1 atoms): 13 s on 8 vCPUs (AMD EPYC).", "PBEsol points that settle a minimum, and its search for lower states, in the DFT code (65 atoms): 828 s on 16 vCPUs (AMD EPYC).", "PBEsol points that settle a saddle, and its search for lower states, in the DFT code, 2 runs (65 atoms): 1,209 to 1,376 s each on 16 vCPUs (Intel Xeon).", "RPBE relaxation of a bulk metal in the DFT code (1 atoms): 9 s on 8 vCPUs (AMD EPYC).", "RPBE relaxation of a clean slab, 2 runs (64 atoms): 43 to 898 s each on 16 vCPUs (AMD EPYC, Intel Xeon 6975P-C).", "RPBE single point of a clean slab, with the search for lower states, in the DFT code (64 atoms): 1,324 s on 16 vCPUs (AMD EPYC 9755).", "RPBE states of a free atom in the DFT code (1 atoms): 13 s on 8 vCPUs (AMD EPYC).", "RPBE points that settle a minimum, and its search for lower states, in the DFT code (65 atoms): 2,123 s on 16 vCPUs (Intel Xeon).", "RPBE points that settle a saddle, and its search for lower states, in the DFT code, 2 runs (65 atoms): 1,027 to 1,155 s each on 16 vCPUs (AMD EPYC)."]}